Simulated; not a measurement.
{"formula": "Ca3Cu4Sn7", "space_group": "C2/m", "property": "plasma frequency and Fermi velocity", "method": {"name": "r²SCAN", "program": "The DFT code and BoltzTraP2 26.3.1", "known_error": "In our tests on 28 metals, its plasma frequencies missed the measured ones by 13% in the median and were mostly too high, most of all in the magnets Fe and FeSn, at 1.7 and 2.6 times the measured."}, "notes": ["BoltzTraP2 interpolated the bands from 4004 irreducible k-points. The sums over the Fermi surface are at 300 K, without spin–orbit coupling. The plasma frequency is Drude's, unscreened. All electrons are taken to have one mean free path λ, which isn't calculated. Correlations that make electrons heavier are left out.", "The remaining notes are on the crystal's structure and ground state.", "r²SCAN puts grey tin, the reference for Sn, about 0.1 eV per atom too far below white tin, the metal (against the real difference in Mehl et al., arXiv:2010.07168). So a metal's formation energy can be about 0.1 eV too high for each Sn atom, as our fit to measured intermetallics also finds, with a wide scatter. That changes its energy above the hull only where elemental Sn is a competing phase."], "structure": {"cell": {"a": 16.869, "b": 4.345, "c": 10.231, "beta": 123.4}, "sites": [["Ca", "2a", 0, 0, 0], ["Ca", "4i", 0.3214, 0, 0.3157], ["Cu", "4i", 0.1306, 0, 0.8653], ["Cu", "4i", 0.3473, 0, 0.7263], ["Sn", "2c", 0, 0, 0.5], ["Sn", "4i", 0.1722, 0, 0.4354], ["Sn", "4i", 0.3114, 0, 0.9443], ["Sn", "4i", 0.4906, 0, 0.2521]], "relaxed_in": "r²SCAN", "starting_structure": "a calculated one from the Alexandria database"}, "values": {"plasma_frequency_eV": 3.98, "rms_fermi_velocity_1e5_m_per_s": 6.74, "resistivity_times_mean_free_path_1e-16_ohm_m2": 22.2, "lowest_plasma_frequency_eV": 3.29, "highest_plasma_frequency_eV": 4.79, "resistivity_times_mean_free_path_along_best_axis_1e-16_ohm_m2": 15.8, "resistivity_times_mean_free_path_along_worst_axis_1e-16_ohm_m2": 30.7}, "ground_state": {"method": "r²SCAN", "program": "dft", "energy_above_hull_meV_per_atom": 57, "magnetic_order": "none"}, "notes_on_the_results": {"notes": ["The plasma frequency is 4.79 eV along b, 3.70 at 16° from the normal to the ab plane and 3.29 at 16° from a, with a root mean square of 3.98. On their own k-mesh, these sums have 0.30 states per eV and atom at the Fermi level.", "The resistivity times λ is 15.8 × 10⁻¹⁶ Ω m² along b, 25.3 at 10° from the normal to the ab plane and 30.7 at 10° from a, with a harmonic mean of 22.2."]}, "run_times": {"this_property": ["r²SCAN single point with band energies, 13 runs (14 atoms, 144 k-points): from 15 s (bands at 85 k-points) to 95 s (bands at 1,001 k-points) on 16 vCPUs, summing to 12 min.", "BoltzTraP2, band interpolation and Boltzmann transport, 4 runs (14 atoms, 7 bands): from 5 s (85 irreducible k-points) to 10 s (1,412 irreducible k-points) on 4 vCPUs (Intel Xeon), summing to 26 s.", "BoltzTraP2, band interpolation and Boltzmann transport (14 atoms, 7 bands, 4,004 irreducible k-points): 63 s on 32 vCPUs (AMD EPYC).", "Together these used 3.9 vCPU-hours."]}}